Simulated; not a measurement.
{"title": "The residual resistivity of NiSi2 (fluorite) with vacancies on sites of Si, 12.1 for each 100 of all its sites, which is 18% of its Si sites", "composition, at.%": {"Ni": 37.9, "Si": 62.1}, "the perfect crystal": "NiSi2 (fluorite), Fm-3m (225)", "series": ["The residual resistivity of NiSi2 (fluorite) with vacancies on sites of Si", "The residual resistivity of NiSi2 (fluorite) with defects, about 12 for each 100 of all the crystal's sites", "The residual resistivity of silicides with vacancies on sites of Si, about 12 for each 100 of all the crystal's sites"], "method": "The Kubo–Greenwood formula, summed by our own script on the levels and velocities of plane-wave PAW DFT in VASP 6.6.1, in r²SCAN, PBEsol and LDA, all on structures that PBEsol relaxed at 400 eV on 2×2×2 k-points. Each method has one self-consistent run on each cell, on 8 other inequivalent k-points, at 400 eV, with a Gaussian smearing of 0.1 eV and the PBE PAW datasets Si and Ni. These cells have no spin, since PBEsol, begun with parallel moments, had kept none over 0.15 μB by the end of its relaxation, though its iterations can lose weak ones. A periodic cell conducts perfectly by itself, so each one's conductivity, as a mean over directions, was summed with an added scattering rate η of 0.1 to 0.5 eV (a Lorentzian's half width), and fitted to 1/(ρ + aη) + cη. The result is the cells' mean ρ, and the extrapolation is our own. The atoms are at rest, so it leaves out phonons, as well as grain boundaries, surfaces, spin–orbit coupling and localisation beyond the cell.", "structures found by": "Three supercells of different shapes each had 69 Ni and 138 Si sites. In each, 25 random Si atoms were taken out. Each cell was shaken and relaxed on the learned potential PET-MAD, and PBEsol then relaxed its atoms and its cell. The disorder is frozen in, and wasn't annealed. We didn't calculate whether the crystal would hold so much, or would hold it in this form, so a real film may instead have other defects, clusters or a second phase.", "our tests": "We compared about 680 of our results with about 3 defects for each 100 sites, in PBEsol, with the dilute limit by another method and program, which they needn't match exactly. In hosts with ample carriers, about 530 defects with no spin gave a median of 0.99 times that limit, with four fifths between 0.78 and 1.22 times, and all between 0.3 and 2.5. Another 70 weak scatterers, whose limit is under 5 µΩ·cm, gave 0.8 to 2.3 times, and 34 that were run with spin 0.2 to 1.9. In semimetals and other hosts with few carriers, 46 gave 0.1 to 3.3 times. That leaves out the cases that we call unresolved and ten whose guests lay in another place, and no larger amount was compared. The functionals share these errors, so their spread is no bound on them.", "lab check": "This method narrowly passed its lab check on crystals. r²SCAN (or PBEsol, for three with moments) was off by a factor of 1.32 on average, where our limit for passing is 1.35, against the measured residual resistivities of 21 crystals with 2 to 26% of vacancies or solutes. It gave 0.6 to 1.3 times the measured value, but 3.5 times for one nitride whose perfect crystal is unstable. It put in the right order all ten pairs that differ only in amount, and whose measured values differ by over 20%. None had interstitials or exchanged atoms, and none was of NiAl, TiN, Ru, Mo, Rh or Ir.", "doubts": ["Some of these results are doubtful; see the notes after them."], "results": {"r²SCAN": {"the residual resistivity, in µΩ·cm": 131, "the same from each cell alone, µΩ·cm": [127, 132, 134], "the same from η of 0.2 to 0.6 eV, µΩ·cm": 134, "the same for the perfect crystal, which should give zero, µΩ·cm": 1.5, "states at the Fermi level, per eV and atom": 0.29, "the perfect crystal's states there": 0.26}, "PBEsol": {"the residual resistivity, in µΩ·cm": 120, "the same from each cell alone, µΩ·cm": [116, 121, 123], "the same from η of 0.2 to 0.6 eV, µΩ·cm": 123, "the same for the perfect crystal, which should give zero, µΩ·cm": 0.9, "states at the Fermi level, per eV and atom": 0.31, "the perfect crystal's states there": 0.31}, "LDA": {"the residual resistivity, in µΩ·cm": 117, "the same from each cell alone, µΩ·cm": [113, 118, 119], "the same from η of 0.2 to 0.6 eV, µΩ·cm": 120, "the same for the perfect crystal, which should give zero, µΩ·cm": 0.8, "states at the Fermi level, per eV and atom": 0.31, "the perfect crystal's states there": 0.31}}, "the methods' range, as % of their mean": 11, "the resistivity over the number of defects for each 100 of all the sites, µΩ·cm": {"r²SCAN": 11, "PBEsol": 9.9, "LDA": 9.7}, "each element's rough share of the states at the Fermi level within the atoms' spheres, in r²SCAN, %": {"Ni": 73, "Si": 27}, "the relaxed cells, in PBEsol": {"density, g/cm³": 4.79, "the perfect crystal's density, g/cm³": 4.87, "swelling over the perfect crystal with as many sites, % by volume (unsure by 0.5 points or more)": -7.3, "the largest principal strain of any cell against the perfect crystal, at equal volumes, % (unsure by up to 2 points)": 1.6, "rms move of the atoms from their sites, Å": 0.24, "shortest and typical distance from an atom of the first element to the nearest of the second, Å": {"Ni–Ni": [2.49, 3.45], "Ni–Si": [2.2, 2.26], "Si–Si": [2.42, 2.57]}}, "the first cell": {"vectors, Å": [[5.272, -7.86, 7.842], [-10.488, -7.884, -2.675], [7.907, -7.981, -10.576]], "atoms, Å": [["Si", 1.37, -14.57, -9.3], ["Si", 3.94, -11.94, -6.57], ["Si", 4.01, -11.93, -9.24], ["Si", 6.72, -9.43, -6.78], ["Si", 6.6, -9.31, -9.3], ["Si", -1.29, -14.76, -9.24], ["Si", 1.33, -17.1, -6.66], ["Si", 3.83, -14.74, -3.95], ["Si", 6.54, -11.91, -3.86], ["Si", 6.65, -11.99, -6.53], ["Si", -1.24, -17.14, -6.63], ["Si", 6.68, -14.4, -1.44], ["Si", 6.46, -14.49, -4.01], ["Si", 9.21, -11.48, -1.34], ["Si", 9.03, -11.74, -3.85], ["Si", 1.31, -17.12, -4.2], ["Si", 6.74, -17.11, -1.48], ["Si", 3.97, -6.67, -6.71], ["Si", 9.28, -14.38, -1.55], ["Si", 1.43, -19.79, -1.41], ["Si", 1.41, -19.71, -3.91], ["Si", 4.12, -17.23, -1.45], ["Si", 1.38, -9.34, -6.59], ["Si", -1.37, -14.54, -6.73], ["Si", 1.3, -12.0, -6.56], ["Si", 4.05, -9.35, -3.94], ["Si", 4.05, -9.31, -6.66], ["Si", -3.9, -14.56, -6.66], ["Si", -3.9, -14.59, -9.29], ["Si", -1.29, -11.88, -6.75], ["Si", 1.28, -14.49, -3.92], ["Si", 3.76, -12.02, -4.03], ["Si", 7.06, -9.06, -0.77], ["Si", -1.3, -14.6, -4.06], ["Si", 4.03, -14.43, 1.18], ["Si", 3.94, -14.67, -1.42], ["Si", 6.63, -11.74, 1.14], ["Si", -1.47, -17.04, -1.6], ["Si", 1.44, -14.46, -1.42], ["Si", 6.69, -14.42, 1.21], ["Si", -6.56, -11.87, -6.6], ["Si", 9.27, -11.75, 1.25], ["Si", 1.25, -17.02, 1.04], ["Si", -3.95, -11.86, -6.67], ["Si", -1.35, -9.28, -4.01], ["Si", -1.29, -9.27, -6.69], ["Si", 1.35, -6.68, -3.98], ["Si", -1.27, -11.99, -3.91], ["Si", 1.35, -9.27, -1.35], ["Si", 1.35, -9.4, -3.95], ["Si", 4.14, -6.54, -1.29], ["Si", 4.03, -6.74, -3.91], ["Si", -4.04, -11.9, -3.96], ["Si", 1.43, -11.79, 1.15], ["Si", 1.16, -11.94, -1.48], ["Si", 4.32, -9.16, 1.22], ["Si", 3.94, -9.21, -1.34], ["Si", -3.82, -14.52, -3.97], ["Si", -1.47, -11.92, -1.2], ["Si", 1.32, -14.42, 1.1], ["Si", 4.03, -11.73, 3.84], ["Si", 4.1, -11.77, 1.13], ["Si", 6.44, -9.11, 3.65], ["Si", -1.39, -14.32, 1.05], ["Si", 1.37, -3.98, -3.95], ["Si", -6.62, -9.41, -3.97], ["Si", -1.32, -17.0, 1.1], ["Si", -3.95, -6.57, -3.99], ["Si", -3.94, -9.25, -4.02], ["Si", -1.34, -6.5, -1.32], ["Si", -1.32, -6.6, -4.0], ["Si", 1.43, -3.97, -1.36], ["Si", -1.32, -9.15, 1.28], ["Si", -1.4, -9.26, -1.33], ["Si", 1.28, -6.54, 1.26], ["Si", 1.26, -6.56, -1.32], ["Si", -6.32, -11.84, -1.51], ["Si", -3.94, -9.18, -1.36], ["Si", 1.59, -9.1, 3.92], ["Si", 1.37, -9.18, 1.28], ["Si", 3.97, -6.63, 3.73], ["Si", 3.88, -6.46, 1.28], ["Si", -3.79, -11.91, 1.11], ["Si", -1.26, -14.43, 3.79], ["Si", -3.88, -3.92, -1.33], ["Si", 1.38, -11.76, 3.77], ["Si", 3.98, -9.11, 6.45], ["Si", -3.92, -14.43, 3.84], ["Si", -3.95, -14.48, 1.28], ["Si", -1.25, -11.79, 3.77], ["Si", -9.17, -9.23, -3.94], ["Si", -6.52, -6.61, -1.36], ["Si", -6.54, -9.26, -1.36], ["Si", 3.97, -14.48, -9.23], ["Si", -1.26, -3.9, -1.37], ["Si", -9.27, -9.24, -1.26], ["Si", -3.98, -9.12, 1.32], ["Si", 6.66, -14.56, -6.59], ["Si", -1.34, -6.47, 1.32], ["Si", 9.23, -11.82, -6.56], ["Si", 1.28, -17.23, -9.19], ["Si", -3.96, -11.87, 3.79], ["Si", 6.61, -17.1, -4.11], ["Si", -1.35, -9.17, 3.89], ["Si", 1.36, -6.42, 3.89], ["Si", -6.57, -11.88, 1.19], ["Si", 3.88, -17.24, -6.59], ["Si", 6.67, -19.78, -4.14], ["Si", 9.33, -17.12, -3.99], ["Si", 11.82, -14.44, -1.51], ["Si", 3.96, -19.7, -4.11], ["Si", -1.21, -14.53, -11.9], ["Si", 1.37, -11.94, -9.25], ["Ni", 0.06, -15.94, -10.61], ["Ni", 2.7, -13.26, -10.67], ["Ni", 5.38, -10.68, -10.55], ["Ni", 0.2, -18.71, -7.76], ["Ni", 2.67, -15.76, -7.88], ["Ni", 5.25, -13.29, -7.79], ["Ni", 7.84, -10.94, -8.17], ["Ni", 2.43, -18.73, -5.6], ["Ni", 5.18, -15.8, -5.41], ["Ni", 8.01, -13.3, -5.14], ["Ni", 5.4, -18.48, -2.81], ["Ni", 7.97, -15.71, -2.86], ["Ni", 10.59, -12.88, -2.7], ["Ni", -2.53, -13.29, -10.53], ["Ni", -2.74, -16.02, -7.91], ["Ni", 0.04, -13.3, -7.97], ["Ni", 2.67, -10.61, -7.93], ["Ni", 5.29, -7.96, -8.01], ["Ni", 0.14, -15.61, -5.51], ["Ni", 2.64, -13.45, -5.42], ["Ni", 5.36, -10.58, -5.28], ["Ni", 0.21, -18.26, -2.59], ["Ni", 2.5, -16.08, -2.57], ["Ni", 5.12, -13.24, -2.67], ["Ni", 7.65, -10.31, -2.61], ["Ni", 5.41, -15.81, -0.08], ["Ni", 8.01, -13.07, -0.13], ["Ni", -5.26, -13.25, -7.98], ["Ni", -2.66, -10.5, -8.02], ["Ni", -2.63, -13.17, -5.39], ["Ni", -0.04, -10.59, -5.3], ["Ni", 2.69, -8.0, -5.27], ["Ni", -2.59, -15.17, -2.2], ["Ni", -0.3, -13.48, -2.4], ["Ni", 2.67, -10.64, -2.58], ["Ni", 5.48, -8.1, -2.59], ["Ni", -0.1, -15.66, -0.33], ["Ni", 2.79, -13.08, -0.2], ["Ni", 5.39, -10.59, -0.37], ["Ni", 5.33, -13.16, 2.57], ["Ni", 7.89, -10.52, 2.56], ["Ni", -5.24, -10.5, -5.39], ["Ni", -2.64, -7.89, -5.41], ["Ni", -4.83, -13.36, -2.37], ["Ni", -2.67, -10.6, -2.67], ["Ni", -0.03, -7.95, -2.65], ["Ni", 2.68, -5.41, -2.66], ["Ni", -2.93, -13.46, -0.42], ["Ni", -0.03, -10.51, -0.02], ["Ni", 2.65, -7.85, -0.04], ["Ni", -2.58, -15.78, 2.55], ["Ni", 0.05, -13.11, 2.42], ["Ni", 2.79, -10.45, 2.47], ["Ni", 5.66, -7.51, 2.13], ["Ni", 5.34, -10.45, 5.15], ["Ni", -7.97, -10.63, -2.52], ["Ni", -5.27, -7.92, -2.73], ["Ni", -2.6, -5.22, -2.72], ["Ni", -5.2, -10.51, -0.01], ["Ni", -2.67, -7.8, -0.06], ["Ni", 0.01, -5.15, 0.03], ["Ni", -5.36, -13.22, 2.54], ["Ni", -2.63, -10.51, 2.54], ["Ni", 0.06, -7.88, 2.62], ["Ni", 2.44, -4.98, 2.36], ["Ni", -2.55, -13.11, 5.13], ["Ni", 0.1, -10.42, 5.13], ["Ni", 2.67, -7.65, 5.28], ["Ni", 2.69, -23.64, -5.42]]}, "notes_on_the_results": {"doubts": ["A relaxation stopped early, with forces of up to 0.11 eV/Å and pressures of up to 0.7 GPa."]}, "run_times": ["relaxations with the learned potential PET-MAD, and not DFT, 4 runs (182 to 207 atoms): 50 to 75 s each on 4 vCPUs (AMD EPYC).", "PBEsol test for moments, in VASP, 4 runs (182 to 207 atoms): 1,063 to 1,698 s each on 32 vCPUs (AMD EPYC, Intel Xeon).", "PBEsol relaxation, in VASP, 9 runs (182 to 207 atoms): 783 to 3,361 s each on 32 vCPUs (AMD EPYC, Intel Xeon).", "r²SCAN single point with optical matrix elements, in VASP, 6 runs (182 to 207 atoms): 1,433 to 3,221 s each on 32 vCPUs (AMD EPYC).", "PBEsol single point with optical matrix elements, in VASP, 6 runs (182 to 207 atoms): 902 to 1,651 s each on 32 vCPUs (AMD EPYC, Intel Xeon).", "LDA single point with optical matrix elements, in VASP, 6 runs (182 to 207 atoms): 1,118 to 2,445 s each on 32 vCPUs (AMD EPYC)."]}